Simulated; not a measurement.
{"formula": "TaMoIr6", "space_group": "P-6m2", "property": "Mössbauer parameters", "of": {"nucleus": "193Ir"}, "method": {"name": "r²SCAN", "program": "dft", "known_error": "These runs use's own PAW data, which differ from the ground state's."}, "notes": ["Spin–orbit coupling is left out, which can move the gradients at and beside Ta and Ir. In our tests it moved some heavy elements' by next to nothing, and Bi's in Bi₂Se₃ by over half."], "structure": {"cell": {"a": 5.523, "c": 4.419}, "sites": [["Ta", "1a", 0, 0, 0], ["Mo", "1d", "1/3", "2/3", 0.5], ["Ir", "3j", 0.4993, 0.5007, 0], ["Ir", "3k", 0.8299, 0.1701, 0.5]], "relaxed_in": "r²SCAN", "starting_structure": "a calculated one from the Open Quantum Materials Database"}, "values": {"sites": {"Ir1": {"isomer_shift_mm_per_s": 0.56, "quadrupole_splitting_mm_per_s": -0.93, "Vzz_1e21_V_per_m2": -6.05, "asymmetry": 0.08, "Vzz_axis": "along c"}, "Ir2": {"isomer_shift_mm_per_s": 0.47, "quadrupole_splitting_mm_per_s": -1.36, "Vzz_1e21_V_per_m2": -8.34, "asymmetry": 0.58, "Vzz_axis": "along c"}}, "mean_isomer_shift_mm_per_s": 0.51}, "ground_state": {"method": "r²SCAN", "program": "dft", "energy_above_hull_meV_per_atom": 2, "magnetic_order": "none"}, "notes_on_the_results": {"notes": ["The parameters are for atoms at rest. Velocities are for the γ ray of 73 keV. The splitting has the sign of eQVzz, for the ground level's tabulated quadrupole moment Q of +751 mb (Stone, IAEA, INDC(NDS)-0833, 2021). A site's number counts its element's sites in the structure's order.", "By Löwdin's projections in the DFT code, Ir1's d orbitals hold 7.87 electrons, and dxy + dx²−y² − (dxz + dyz)/2 − dz² is +0.04, with z along the axis of Vzz; Ir2's d orbitals hold 7.87 electrons, and dxy + dx²−y² − (dxz + dyz)/2 − dz² is −0.01, with z along the axis of Vzz. These counts move charge from anions to cations, so they compare only between sites with like neighbours, and to about 0.03 electron. A positive imbalance makes Vzz more positive, but uneven p orbitals, which aren't counted, often outweigh it.", "The isomer shift is against Ir metal, from the density at the nucleus by a straight line that is fitted to the measured shifts of 7 sites. So few sites make the known error itself unsure, and five of them are complex ions, which we calculated in salts of our own choice."]}, "run_times": {"this_property": ["r²SCAN single point with electric field gradients (8 atoms, 4,275 k-points): 1.9 min on 4 vCPUs (Intel Xeon).", "r²SCAN single point with electric field gradients on a coarser k-mesh as a check (8 atoms, 2,160 k-points): 2.6 min on 4 vCPUs (Intel Xeon).", "r²SCAN single point (8 atoms, 891 k-points): 26 s on 4 vCPUs (AMD EPYC).", "Together these used 20 vCPU-minutes."]}}